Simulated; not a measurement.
{"formula": "Cu3FeS8", "space_group": "R-3", "property": "optical response and colour of a metal", "method": {"name": "r²SCAN", "program": "dft", "known_error": "In our tests on 21 metals, its reflectance near 633 nm missed the measured one by 4 percentage points in the median, but by 19 to 28 in copper, TiN and AuAl₂, and in an earlier test by 38 in VN."}, "notes": ["The spectrum is that of independent particles, without local fields or spin–orbit coupling. The free electrons' damping isn't calculated, but taken as 0.1 eV. The transitions between bands are smeared by 0.1 eV, and their lifetimes, which would smooth peaks and dips, are left out.", "A reflectance is a flat surface's at normal incidence, and the colour is that of its mirror reflection in daylight. They and ε are means over polarisations. The film is free-standing and has that mean ε, and the sunlight is AM1.5G. The sphere is far smaller than the wavelength, and a value for a range is a mean over photon energy. The dip is the lowest clear local minimum from 390 to 750 nm, and its place is only rough.", "r²SCAN puts the filled d bands of Cu too high, so any transitions from them begin too low, in a true metal by some tenths of an eV.", "The lowest plasmon is taken as the first energy at which ε₁ rises through zero with an ε₂ under 2, or under 5 if that zero is sharp."], "structure": {"cell": {"a": 8.005, "c": 9.92}, "sites": [["Cu", "9d", 0.5, 0, 0.5], ["Fe", "3b", 0, 0, 0.5], ["S", "6c", 0, 0, 0.1014], ["S", "18f", 0.0289, 0.2538, 0.3732]], "relaxed_in": "r²SCAN", "starting_structure": "a calculated one from the Materials Project"}, "values": {"unscreened_plasma_energy_of_free_electrons_eV": 3.33, "least_unscreened_plasma_energy_over_polarisations_eV": 3.24, "polarisation_of_plasmon_and_onset": "none, as they are those of the mean ε", "lowest_plasmon_eV": null, "interband_onset_eV": null, "reflectance_percent": {"450 nm": 30, "550 nm": 26, "633 nm": 30, "650 nm": 31}, "permittivity_at_633_nm": {"ε1": 3.9, "ε2": 7.1}, "dip_in_reflectance": {"wavelength_nm": 520, "reflectance_percent": 26}, "interband_ε2": {"0.5 eV": 32, "0.75 eV": 14, "1 eV": 4.9, "1.25 eV": 5.5, "1.5 eV": 6.5, "2 eV": 6.7, "3 eV": 8.6, "5 eV": 4.9}, "colour_CIELAB": {"L*": 59, "a*": 6, "b*": -4, "C*": 7}, "sunlight_absorbed_by_an_opaque_piece_percent": 63, "daylight_through_a_10_nm_film_percent": 55, "width_of_hyperbolic_range_eV": 0.0, "absorption_of_a_small_sphere_in_water_um2_per_um3": {"400 to 700 nm": 12, "700 to 1350 nm": 12}, "mean_interband_ε2_from_800_to_2500_nm": 11}, "ground_state": {"method": "r²SCAN", "program": "dft", "energy_above_hull_meV_per_atom": 21, "magnetic_order": "none"}, "notes_on_the_results": {"notes": ["The free electrons' plasma energy is 3.33 eV (3.4 across c and 3.2 along c). The mean ε₁ first rises through zero at 1.14 eV, but with an ε₂ of 5.7 that is too damped to count as a plasmon. The mean ε has no plasmon up to 21 eV.", "Up to 8 eV, the mean ε₂ of the transitions between bands has local peaks of 32 at 0.5 eV, 8.9 at 1.7 eV and 9.4 at 3.2 eV. It is already over 1 at 0.3 eV, the lowest energy that is looked at, so no onset is given.", "At 633 nm, depending on the polarisation, it reflects 33% across c and 24% along c, a contrast of 9 points.", "Between 0.5 and 5 eV, a small sphere of it in water absorbs with its most prominent peak at 4.16 eV, where its cross-section for each volume is 39 μm² per μm³ and ε is 2.1 + 5.5i. The sphere's plasmon needs ε₁ near −3.5 and a small ε₂."]}, "run_times": {"this_property": ["r²SCAN single point with independent-particle optics (12 atoms, 432 k-points, 123 bands, k·p interpolation between the k-points): 28 s on 16 vCPUs (AMD EPYC)."]}}